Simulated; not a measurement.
{"formula": "SrLaAgSe3", "space_group": "Cmcm", "property": "lattice thermal conductivity", "of": {"temperature_K": 300}, "method": {"name": "harmonic phonons by finite displacements in r²SCAN+rVV10", "program": "Our DFT code for the forces and phonopy 4.13 for the interpolation, with our own scripts for the force constants and sums", "known_error": "In our tests of r²SCAN, 11 of 136 crystals with a measured structure had an imaginary mode, and in 7 crystals whose lowest mode was at 20i to 73i cm⁻¹, VASP's lay within 9 cm⁻¹ of it."}, "notes": ["Wavevectors q are in the reciprocal axes of the conventional cell. After ≡ comes the shortest equivalent one.", "The remaining notes are on the crystal's structure and ground state.", "r²SCAN+rVV10 puts Cu's and Ag's filled d levels too high, so such a compound's gap is typically 0.6 to 1.1 eV too narrow, and can close."], "caution": "Some of these results are doubtful; see the notes after them.", "structure": {"cell": {"a": 4.274, "b": 13.797, "c": 11.077}, "sites": [["Ag", "4c", 0, 0.4755, 0.25], ["Sr", "4c", 0, 0.7544, 0.25], ["La", "4a", 0, 0, 0], ["Se", "4c", 0, 0.0913, 0.25], ["Se", "8f", 0, 0.355, 0.067]], "relaxed_in": "r²SCAN+rVV10", "starting_structure": "a calculated one from the Alexandria database"}, "values": {"conductivity_W_per_m_K": null}, "ground_state": {"method": "r²SCAN+rVV10", "program": "our DFT code", "energy_above_hull_meV_per_atom": 19, "magnetic_order": "none"}, "notes_on_the_results": {"notes": ["No conductivity was calculated, since the Boltzmann equation needs every phonon to be real.", "There are imaginary modes at 1 of the 6 wavevectors that were calculated. The lowest calculated mode is 23i cm⁻¹ at the zone-boundary point q = (1, 0, 0) ≡ (0, 1, 0). It has 35% of its kinetic energy on Se, 35% on Sr and 22% on La, and moves the atoms mostly along c. Sr moves furthest. So the crystal would probably distort at 0 K, unless zero-point motion prevents it. Heat can make such a structure stable, which harmonic phonons can't show."]}, "run_times": {"this_property": ["Our DFT code, r²SCAN+rVV10 single point (12 atoms, 96 k-points): 29 s on 4 vCPUs (Intel Xeon).", "Our DFT code, r²SCAN+rVV10 single point, 56 runs: from 11 s (12 atoms, 96 k-points) to 76 s (24 atoms, 48 k-points) on 16 vCPUs (AMD EPYC), summing to 33 min.", "Our DFT code, r²SCAN DFPT permittivity and Born charges with their ground state (12 atoms, 81 k-points, further k-points of its own for the field's response): 49 s on 16 vCPUs (AMD EPYC).", "phonopy, phonon spectrum and thermal properties from given force constants (12 atoms): 3 s on 4 vCPUs (AMD EPYC).", "phonopy, phonon density of states from given force constants (12 atoms): 2 s on 4 vCPUs (AMD EPYC).", "Together these used 9.0 vCPU-hours."]}}